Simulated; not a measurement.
{"formula": "LiVO2Cl2", "space_group": "P2_1", "property": "band gap", "method": {"name": "HSE06, without phonons or spin–orbit coupling, but for the values that name the coupling", "program": "dft", "known_error": "In our tests on 25 oxides of early transition metals to which it gave 2 to 4 eV, HSE06 missed the measured gap, mostly an edge of absorption, by 0.4 eV on average, and was usually too wide."}, "notes": ["HSE06's band edges were sought on its k-mesh, at points where the ground state's bands lie at or near their edges, and where its own levels pointed to a narrower gap. So a place that symmetry doesn't fix is usually taken from those bands, and is only rough.", "Coordinates of k are in the reciprocal axes of the conventional cell."], "structure": {"cell": {"a": 7.795, "b": 3.434, "c": 7.946, "beta": 112.96}, "sites": [["Li", "2a", 0.1519, 0, 0.2662], ["V", "2a", 0.3297, 0.0313, 0.7428], ["O", "2a", 0.2025, 0.0383, 0.5311], ["O", "2a", 0.3748, 0.5106, 0.8209], ["Cl", "2a", 0.0915, -0.0015, 0.8565], ["Cl", "2a", 0.3813, 0.4983, 0.278]], "relaxed_in": "r²SCAN", "starting_structure": "a calculated one from the Open Quantum Materials Database"}, "values": {"band_gap_eV": 2.61, "gap_type": "indirect, but nearly direct", "valence_top_at": "near k = (0, 0.12, 0.25)", "conduction_bottom_at": "zone-boundary point k = (0.5, 0, 0)", "least_direct_gap_eV": 2.63, "least_direct_gap_at": "zone-boundary point k = (0.5, 0, 0)", "band_gap_with_spin_orbit_eV": 2.6}, "ground_state": {"method": "r²SCAN", "program": "dft", "energy_above_hull_meV_per_atom": 33, "band_gap_eV": 1.75, "magnetic_order": "none"}, "notes_on_the_results": {"notes": ["The gap with spin–orbit coupling is HSE06's, less the 0.01 eV that the coupling takes from the gap in r²SCAN on this structure."]}, "run_times": {"this_property": ["HSE06 single point with band energies (12 atoms, 48 k-points, bands at 5 k-points): 33 s on 16 vCPUs (Intel Xeon).", "r²SCAN+SOC single point with band energies (12 atoms, 48 k-points, with a search for the band edges over many further k-points): 42 s on 16 vCPUs (Intel Xeon).", "Together these used 20 vCPU-minutes.", "Of these, the runs added for a study of the band edges with spin–orbit coupling (methods run: r²SCAN+SOC) used 11 vCPU-minutes.", "A calculation may also rest on runs that weren't added for it."]}}